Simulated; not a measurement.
{"formula": "CsSb2", "space_group": "C2/m", "property": "refractive index and optical absorption", "method": {"name": "r²SCAN+rVV10 by independent particles, moved to HSE06's gap, without excitons, local fields, phonons or spin–orbit coupling", "program": "dft", "known_error": "In our tests on 54 crystals with direct gaps over 1.2 eV, it missed the refractive index measured below the gap by 3% on average, while Abbe numbers were about a quarter too high, and absorption near the edge was often only half the measured."}, "notes": ["If p, d or f levels of Sb form a band edge, spin–orbit coupling mixes them, which can brighten a weak or forbidden transition, though not one that parity forbids, and can shrink the spread between polarisations.", "Coordinates of k are in the reciprocal axes of the conventional cell."], "caution": "Some of these results are doubtful; see the notes after them.", "values": {"refractive_index_at_long_wavelengths": 4.46, "electronic_permittivity": 19.9, "refractive_index_at_589_nm": 3.15, "refractive_index_at_589_nm_by_polarisation": {"at 26° from a": 3.22, "along b": 3.02, "at 51° from c": 3.31}, "birefringence_at_long_wavelengths": 2.523, "birefringence_at_589_nm": 0.294, "abbe_number": null, "onset_of_direct_absorption_at_1_per_μm_eV": 0.71, "onset_above_band_gap_eV": 0.39, "onset_of_direct_absorption_at_10_per_μm_eV": 0.87, "direct_absorption_at_589_nm_per_μm": 35, "efficiency_of_an_ideal_solar_cell_0.5_μm_thick_by_direct_absorption_percent": 5.2}, "structure": {"cell": {"a": 16.713, "b": 4.261, "c": 7.396, "beta": 115.26}, "sites": [["Cs", "4i", 0.1236, 0, 0.4956], ["Sb", "4i", 0.1893, 0, 0.0612], ["Sb", "4i", 0.4407, 0, 0.0991]], "relaxed_in": "r²SCAN+rVV10", "starting_structure": "a calculated one from the Alexandria database"}, "ground_state": {"method": "r²SCAN+rVV10", "program": "dft", "energy_above_hull_meV_per_atom": 39, "magnetic_order": "none"}, "notes_on_the_results": {"notes": ["Every transition is moved up by 0.19 eV, which makes the least direct gap 0.62 eV, as in HSE06. The band gap in HSE06 is 0.32 eV, and without phonons nothing is absorbed between the two.", "The transition across r²SCAN+rVV10's least direct gap, at the zone-boundary point k = (1, 0, 0), is weak: its Kane energy 2|p|²/m is 0.55 eV, as a mean over polarisations. The first transition at that point whose mean Kane energy is 1 eV or more lies 1.05 eV higher.", "Some polarisation reaches 1 per μm at 0.64 eV, and at 1.21 eV all of them do, a spread of 0.57 eV. The first polarisation lies at 3° from a and the last perpendicular to the ab plane, 86° apart.", "Up to 8 eV, the mean ε₂, smoothed by 0.1 eV, has peaks of 24 at 1.1 eV and 14 at 3.2 eV.", "Light of 589 nm lies above the direct gap, so the index there is the real part of a complex one, which we haven't tested and which can change fast with the wavelength. The mean index rises by 0.2335 from 656 to 486 nm, for an Abbe number of 9.2, which doesn't count, since the crystal absorbs at or near those wavelengths.", "Sunlight (AM1.5G) offers 68.6 mA/cm² above the band gap of 0.32 eV, of which a film 500 nm thick on a mirror, with no reflection at its front, absorbs 60.3 by direct transitions. With only the radiative loss of a perfect absorber with that gap, a film's efficiency would be 5.2%.", "Spin–orbit coupling, which is left out, narrows the least direct gap by 0.06 eV, and may move the onsets by as much.", "The onsets share the error of HSE06's gap. In our tests on 27 semiconductors to which it gave under 1 eV, HSE06 missed the measured gap by 0.2 eV on average.", "The remaining notes are on the crystal's structure and ground state.", "The crystal lies 39 meV per atom above another structure of this formula, one built by analogy with a form of RbSb₂, in space group C2/m too but with its atoms arranged differently.", "In r²SCAN+rVV10, a gap as narrow as this crystal's is often half the real one, or less."]}, "run_times": {"this_property": ["HSE06 single point with band energies, 2 runs (6 atoms, 80 k-points): 26 s (bands at 5 k-points) and 36 s (bands at 9 k-points) on 16 vCPUs (Intel Xeon).", "r²SCAN+rVV10 single point with independent-particle optics (6 atoms, 135 k-points, 80 bands, k·p interpolation between the k-points): 74 s on 4 vCPUs (Intel Xeon).", "r²SCAN+rVV10 single point with independent-particle optics (6 atoms, 135 k-points, 1 k-point for the optics, 9 empty bands): 36 s on 4 vCPUs (Intel Xeon).", "Together these used 24 vCPU-minutes."]}}